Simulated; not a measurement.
{"formula": "CaAl12Si4O27", "space_group": "P-3", "property": "Seebeck coefficient against doping and temperature", "of": {"carriers": "holes"}, "method": {"name": "Boltzmann equation at a constant relaxation time, on HSE06's bands with spin–orbit coupling, as our own script fitted them to its levels and r²SCAN's", "program": "The DFT code and BoltzTraP2 26.3.1", "known_error": "In our only tests with gaps over 1 eV in r²SCAN, on three oxides and TiCoSb, whose gaps reach 2.2 eV, it fell short of all 14 measured coefficients, typically by a third. Our checks add no k-points between the lines that a note describes, so a value can occasionally be off by several times what they show, above all where many bands cross near an edge, as in a supercell."}, "notes": ["Each mass is that of one parabolic band with as many holes and the same conductivity or Seebeck coefficient.", "The values without an axis are for grains of all orientations side by side.", "While one sign of carrier conducts, the coefficient depends on how the relaxation time changes with energy, and not on its length. The second set of values has scattering in proportion to the density of states, which in doped crystals missed measurements by more, nearly always falling short, and sometimes had the wrong sign.", "Doping only moves the Fermi level in the static crystal's bands, which is crude at 10²¹ per cm³. Phonon drag and polarons are left out, and whether the crystal can be so doped or so heated isn't calculated.", "The remaining notes are on the crystal's structure and ground state.", "The measured crystal that matches it was made under high pressure, and may be only metastable at normal pressure.", "The gap in r²SCAN is typically 20 to 30% too narrow, by our tests."], "caution": "Some of these results are doubtful; see the notes after them.", "values": {"net_doping_per_cm3": [1e+18, 1e+19, 1e+20, 1e+21], "seebeck_coefficient_microvolt_per_K": {"300 K": [789, 590, 392, 195], "600 K": [847, 649, 450, 252], "900 K": [881, 682, 484, 286]}, "seebeck_coefficient_with_scattering_by_density_of_states_microvolt_per_K": {"300 K": [764, 566, 369, 183], "600 K": [856, 658, 460, 265], "900 K": [903, 705, 506, 310]}, "seebeck_coefficient_by_axis_microvolt_per_K": {"a": {"300 K": [783, 585, 387, 189], "600 K": [850, 652, 453, 257], "900 K": [886, 687, 489, 291]}, "c": {"300 K": [802, 603, 405, 209], "600 K": [840, 642, 443, 243], "900 K": [null, null, null, null]}}, "conductivity_over_relaxation_time_1e18_per_ohm_m_s": {"300 K": [0.003, 0.03, 0.3, 2.7], "600 K": [0.0021, 0.02, 0.2, 1.9], "900 K": [0.0017, 0.017, 0.17, 1.7]}, "conductivity_over_relaxation_time_by_axis_1e18_per_ohm_m_s": {"a": {"300 K": [0.0032, 0.032, 0.32, 2.9], "600 K": [0.0022, 0.022, 0.21, 2.0], "900 K": [0.0019, 0.018, 0.18, 1.8]}, "c": {"300 K": [0.0026, 0.026, 0.26, 2.4], "600 K": [0.0018, 0.018, 0.18, 1.7], "900 K": [null, null, null, null]}}, "fermi_level_below_the_valence_band_top_eV": {"300 K": [-0.19, -0.13, -0.07, 0.0], "600 K": [-0.42, -0.3, -0.18, -0.06], "900 K": [-0.67, -0.49, -0.31, -0.12]}, "conductivity_mass_in_electron_masses": {"300 K": [9.3, 9.3, 9.4, 10], "600 K": [14, 14, 14, 15], "900 K": [16, 16, 16, 17]}, "seebeck_mass_in_electron_masses": {"300 K": [9.8, 9.8, 9.8, 9.2], "600 K": [7.7, 7.7, 7.7, 7.5], "900 K": [6.7, 6.7, 6.7, 6.5]}, "highest_power_factor_over_relaxation_time_1e10_W_per_m_K2_s": {"300 K": 10, "600 K": 12, "900 K": 14}, "doping_at_that_power_factor_per_cm3": {"300 K": 1e+21, "600 K": 1e+21, "900 K": 1e+21}, "seebeck_coefficient_at_that_power_factor_microvolt_per_K": {"300 K": 195, "600 K": 252, "900 K": 286}, "gap_of_these_bands_eV": 7.51}, "structure": {"cell": {"a": 7.232, "c": 8.61}, "sites": [["Ca", "1a", 0, 0, 0], ["Al", "6g", 0.0501, 0.2568, 0.3535], ["Al", "6g", 0.0859, 0.4532, 0.8652], ["Si", "2d", "1/3", "2/3", 0.1413], ["Si", "2d", "1/3", "2/3", 0.5535], ["O", "1b", 0, 0, 0.5], ["O", "2d", "1/3", "2/3", 0.7507], ["O", "6g", 0.045, 0.2252, 0.7587], ["O", "6g", 0.1039, 0.4918, 0.2383], ["O", "6g", 0.1551, 0.6984, 0.0008], ["O", "6g", 0.1648, 0.744, 0.5079]], "relaxed_in": "r²SCAN", "starting_structure": "a measured one from the Crystallography Open Database"}, "ground_state": {"method": "r²SCAN", "program": "dft", "energy_above_hull_meV_per_atom": 27, "magnetic_order": "none"}, "notes_on_the_results": {"notes": ["The holes are so heavy that they may hop rather than move in bands, which the calculation assumes.", "The bands are r²SCAN's, corrected by a fit to HSE06's own levels at 34 k-points. Near the edges the fit misses a point that is left out of it by about 7 meV, on average.", "The bands have a gap of 7.51 eV.", "Within 0.3 eV of their top, the valence bands have maxima at a point near k = (0.67, −0.33, 0.12) (2 valleys), at a point near k = (0.67, −0.33, 0.25) (2 valleys, 0.01 eV lower), at A (one valley, 0.04 eV lower), at A (one valley, 0.05 eV lower) and further off at other points. Here k is in the reciprocal axes of the conventional cell. Valleys with a barrier of under 15 meV between them count as one. Where two bands cross, the interpolation can make the crossing look like a valley.", "The sums count the calculated bands' states within 1.2 eV of the band edges, with BoltzTraP2's limit on the Fermi function's argument (fd._FD_XMAX) set to 60. For the second set, our script finds the mean squared velocity at each energy in bins of 0.005 meV, on up to eight randomly shifted k-meshes.", "BoltzTraP2 interpolated the bands from 111 k-points that symmetry leaves distinct, and misses further points near the edges by about 5 meV. The crystal's lattice planes lie up to 8.6 Å apart, so each k-point near a band edge was put on a line of 20 across the zone, at right angles to those planes. As a check, the sums were repeated with lines of half as many, and with a Fourier series that is smoother from one line to the next, each time with other random shifts. That changes the given tables of Seebeck coefficients and conductivities by 5% or less, with a coefficient's size taken as at least 86 μV/K and at most 500. Any that it changes by over 5%, or doesn't give, is null, as is an axis's coefficient wherever its conductivity is. So is any mass or power factor that rests on one, or itself changes by over 10%, or whose best doping isn't settled.", "The highest power factor is sought among the dopings of 10¹⁷ to 10²¹ per cm³ that give the coefficient the carriers' own sign, and leave the Fermi level within 0.5 eV of the gap. At 300, 600 and 900 K it is still rising at one of those limits."]}, "run_times": {"this_property": ["r²SCAN+SOC single point with band energies, 3 runs (44 atoms, 24 k-points): from 17 s (bands at 4 k-points) to 72 s (bands at 49 k-points) on 16 vCPUs (AMD EPYC), summing to 2.0 min.", "Gaussian-process model of a hybrid's correction to the bands, 3 runs: 1 to 2 s each on 4 vCPUs (AMD EPYC), summing to 4 s.", "HSE06+SOC single point with band energies, 5 runs (44 atoms, 12 k-points, bands at 6 k-points, light settings): 1.9 to 2.7 min each on 32 vCPUs, summing to 11 min.", "r²SCAN+SOC single point with band energies, 2 runs (44 atoms, 24 k-points): 2.1 min (bands at 43 k-points) and 2.2 min (bands at 42 k-points) on 16 vCPUs (Intel Xeon).", "BoltzTraP2, band interpolation and Boltzmann transport, 3 runs (44 atoms, 19 bands): from 27 s (111 irreducible k-points) to 33 s (56 irreducible k-points) on 4 vCPUs (AMD EPYC), summing to 91 s.", "BoltzTraP2, band interpolation and search for valleys (44 atoms, 19 bands, 32 irreducible k-points): 2 s on 4 vCPUs (AMD EPYC).", "Together these used 7.6 vCPU-hours."]}}